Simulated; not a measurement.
{"formula": "Ag2PbMnF8", "space_group": "P2/m", "property": "refractive index and optical absorption", "method": {"name": "r²SCAN+U by independent particles, moved to HSE06's gap, without excitons, local fields, phonons or spin–orbit coupling", "program": "dft", "known_error": "We have no test on magnets, and in our tests on 54 other crystals with direct gaps over 1.2 eV, it missed the refractive index measured below the gap by 3% on average."}, "notes": ["The onsets share the error of HSE06's gap. In our tests on 44 magnetic insulators of 3d metals, HSE06 missed the measured gap, mostly an edge of absorption, by 0.7 eV on average, and was usually too wide.", "The remaining notes are on the crystal's structure and ground state.", "In our tests on five chlorides and bromides, the gap in r²SCAN with a U was up to 1.5 eV too narrow. We have tested no fluoride, whose gap may be several eV too narrow.", "r²SCAN+U can choose the wrong magnetic order, or give one to a crystal that really has none."], "caution": "Some of these results are doubtful; see the notes after them.", "structure": {"cell": {"a": 4.392, "b": 7.304, "c": 5.489, "beta": 95.32}, "sites": [["Ag", "2i", 0, 0.2604, 0], ["Pb", "1g", 0.5, 0, 0.5], ["Mn", "1h", 0.5, 0.5, 0.5], ["F", "2m", 0.0001, 0, 0.7445], ["F", "2n", 0.1535, 0.5, 0.2938], ["F", "4o", 0.3697, 0.3158, 0.6931]], "relaxed_in": "r²SCAN+U (U = 1.7 eV on Mn)", "starting_structure": "a calculated one from the Alexandria database"}, "values": {"refractive_index_at_long_wavelengths": 1.89, "electronic_permittivity": 3.58, "refractive_index_at_589_nm": 2.08, "refractive_index_at_589_nm_by_polarisation": {"along b": 2.03, "nearly perpendicular to the bc plane": 2.05, "at 4° from c": 2.17}, "birefringence_at_long_wavelengths": 0.077, "birefringence_at_589_nm": 0.135, "abbe_number": null, "onset_of_direct_absorption_at_1_per_μm_eV": 2.33, "onset_above_band_gap_eV": 0.12, "onset_of_direct_absorption_at_10_per_μm_eV": 2.61, "direct_absorption_at_589_nm_per_μm": 0, "efficiency_of_an_ideal_solar_cell_0.5_μm_thick_by_direct_absorption_percent": 14.2}, "ground_state": {"method": "r²SCAN+U", "program": "dft", "energy_above_hull_meV_per_atom": 46, "magnetic_order": "antiferromagnetic"}, "notes_on_the_results": {"notes": ["Every transition is moved up by 1.23 eV, which makes the least direct gap 2.31 eV, as in HSE06. The band gap in HSE06 is 2.21 eV, and without phonons nothing is absorbed between the two.", "The transition across r²SCAN+U's least direct gap is forbidden or nearly so: its Kane energy 2|p|²/m is under 0.01 eV. No transition at that point up to 3.0 eV higher has a mean Kane energy of 1 eV.", "Some polarisation reaches 1 per μm at 2.32 eV, and at 2.66 eV all of them do, a spread of 0.34 eV. The first polarisation lies at 39° from a and the last at 34° from a, 5° apart.", "Up to 9 eV, the mean ε₂, smoothed by 0.1 eV, has peaks of 4.3 at 3.0 eV, 0.70 at 3.9 eV, 1.0 at 4.9 eV and 3.7 at 7.9 eV.", "The mean index rises by 0.4018 from 656 to 486 nm, for an Abbe number of 2.7, which doesn't count, since the crystal absorbs at or near those wavelengths.", "Sunlight (AM1.5G) offers 10.4 mA/cm² above the band gap of 2.21 eV, of which a film 500 nm thick on a mirror, with no reflection at its front, absorbs 8.1 by direct transitions. With only the radiative loss of a perfect absorber with that gap, a film's efficiency would be 14.2%. That is as uncertain as the absorption near the edge.", "The shift exceeds the gap that it corrects, so the strength of the absorption near the edge is uncertain. Where that absorption is strong, the index is uncertain too, even at long wavelengths. In a magnet one shift for all transitions is crude, and those within an ion's own shell, which colour many such crystals, are missing. If p, d or f levels of Pb form a band edge, spin–orbit coupling mixes them, which can brighten a weak or forbidden transition, though not one that parity forbids, and can shrink the spread between polarisations.", "The remaining notes are on the crystal's structure and ground state.", "The crystal's relaxation began in space group P-1 with 12 atoms in the primitive cell, and ended within 0.03 Å of the higher symmetry of space group P2/m."]}, "run_times": {"this_property": ["HSE06 single point with band energies (24 atoms, 36 k-points, bands at 7 k-points, spin-polarised): 3.6 min on 16 vCPUs (Intel Xeon).", "r²SCAN+U single point with independent-particle optics (24 atoms, 120 k-points, 60-point k-mesh for the optics, 207 bands, k·p interpolation between the k-points, spin-polarised): 3.1 min on 16 vCPUs (Intel Xeon).", "r²SCAN+U single point with independent-particle optics (24 atoms, 120 k-points, 1 k-point for the optics, 42 empty bands, spin-polarised): 96 s on 16 vCPUs (Intel Xeon).", "Together these used 2.2 vCPU-hours."]}}